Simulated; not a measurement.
{"formula": "Mg2NbN3", "space_group": "C2/c", "property": "lattice thermal conductivity", "of": {"temperature_K": 300}, "method": {"name": "the phonons' Boltzmann equation with three-phonon, four-phonon and isotope scattering, and wave-like tunnelling between branches, on forces from r²SCAN", "program": "The DFT code, phono3py 4.13 and FourPhonon 1.3, with our own scripts for the force constants", "known_error": "In our test of r²SCAN near 300 K on 44 crystals that are bonded in three dimensions, it lay typically 13% above single crystals' measured values and 50% above polycrystals', and one in ten was off by a factor of 2."}, "notes": ["The conductivity is a mean over directions, for the perfect lattice as it is at 0 K, whether or not that survives to this temperature.", "The force constants were fitted to the forces in 118 randomly displaced supercells, with Born charges found by perturbation theory with r²SCAN.", "The strongest bonds set the cubic forces' share, which says little of a loosely held atom.", "The carriers' medians are weighted by the heat that each mode carries, and that of the free path needn't be the product of the other two. These medians follow whichever modes still carry the heat, so more scattering can raise them.", "The carriers' speed along a direction is only its part that way, and the figures that name no direction are of the mean.", "Branches are counted from the lowest at each wavevector.", "The phonons' mesh has 810 wavevectors, and a listed mode's share of the heat is that of all its equivalent wavevectors together. The modes nearest Γ also stand for the longer waves that the mesh misses, so their shares, and those of the lowest frequencies, depend on the mesh.", "Tunnelling between branches is in the conductivity, and is left out of the shares of the heat and of the medians.", "The crystal is taken as perfectly ordered, and any mixing of its elements on one kind of site, as in a solid solution, would usually lower the conductivity, and greatly if their masses differ widely.", "An element's sites are numbered in the order in which the structure lists them.", "Wavevectors q are in the reciprocal axes of the conventional cell.", "The remaining notes are on the crystal's structure and ground state.", "The gap in r²SCAN is typically 20 to 30% too narrow, by our tests."], "structure": {"cell": {"a": 9.485, "b": 6.153, "c": 5.7, "beta": 117.83}, "sites": [["Mg", "8f", 0.1649, 0.0806, 0.0772], ["Nb", "4e", 0, 0.4106, 0.25], ["N", "4e", 0, 0.0995, 0.25], ["N", "8f", 0.1563, 0.4303, 0.0736]], "relaxed_in": "r²SCAN", "starting_structure": "a calculated one from the Materials Project"}, "values": {"conductivity_W_per_m_K": 20, "conductivity_by_axis_W_per_m_K": {"a": 27, "b": 14, "c": 27}, "principal_conductivities_W_per_m_K": [14, 14, 32], "isotopically_pure_conductivity_W_per_m_K": 20, "conductivity_in_100_nm_grains_W_per_m_K": 9.9, "conductivity_by_axis_within_one_100_nm_grain_W_per_m_K": {"a": 13, "b": 6.9, "c": 14}, "frequency_below_which_heat_is_carried_in_100_nm_grains_cm-1": {"50%": 119, "90%": 298}, "percent_of_heat_by_the_lowest_three_branches_in_100_nm_grains": 69, "lattice_thermal_diffusivity_mm2_per_s": 8.2, "isochoric_heat_capacity_MJ_per_m3_K": 2.43, "heat_carriers": {"median_free_path_nm": 110, "median_speed_km_per_s": 4.3, "median_lifetime_ps": 24, "percent_of_heat_capacity_that_carries_half_the_heat": 0.76}, "heat_carriers_along_the_best_direction": {"median_speed_km_per_s": 4.0, "median_lifetime_ps": 24, "percent_of_heat_capacity_that_carries_half_the_heat": 0.47}, "heat_carriers_along_the_worst_direction": {"median_speed_km_per_s": 2.7, "median_lifetime_ps": 21, "percent_of_heat_capacity_that_carries_half_the_heat": 0.45}, "frequency_below_which_heat_is_carried_cm-1": {"50%": 78, "90%": 225}, "percent_of_heat_by_frequency_cm-1": {"0 to 50": 25, "50 to 100": 37, "100 to 150": 22, "150 to 200": 5, "200 to 250": 5, "250 to 300": 3, "over 300": 5}, "percent_of_heat_by_branch": {"1": 32, "2": 33, "3": 19, "4": 2, "5": 1, "6": 2, "7 to 36": 10}, "modes_that_carry_the_most_heat": [{"branch": 1, "at": "q = (1/5, 1/9, 0)", "equivalent_wavevectors": 4, "frequency_cm-1": 38, "speed_km_per_s": 4.7, "lifetime_ps": 130, "percent_of_heat": 3.1}, {"branch": 2, "at": "q = (1/5, 1/9, −1/9)", "equivalent_wavevectors": 4, "frequency_cm-1": 50, "speed_km_per_s": 5.3, "lifetime_ps": 98, "percent_of_heat": 3.1}, {"branch": 2, "at": "q = (1/5, 0, 0)", "equivalent_wavevectors": 2, "frequency_cm-1": 34, "speed_km_per_s": 4.8, "lifetime_ps": 160, "percent_of_heat": 2.6}, {"branch": 3, "at": "q = (0, 0, 1/9)", "equivalent_wavevectors": 2, "frequency_cm-1": 62, "speed_km_per_s": 8.8, "lifetime_ps": 47, "percent_of_heat": 2.5}, {"branch": 2, "at": "q = (0, 1/9, 0)", "equivalent_wavevectors": 2, "frequency_cm-1": 32, "speed_km_per_s": 5.2, "lifetime_ps": 160, "percent_of_heat": 2.4}, {"branch": 1, "at": "q = (0, 0, 1/9)", "equivalent_wavevectors": 2, "frequency_cm-1": 28, "speed_km_per_s": 4.3, "lifetime_ps": 190, "percent_of_heat": 2.3}, {"branch": 1, "at": "q = (0, 1/9, 0)", "equivalent_wavevectors": 2, "frequency_cm-1": 20, "speed_km_per_s": 3.3, "lifetime_ps": 370, "percent_of_heat": 2.2}, {"branch": 1, "at": "q = (0, 1/9, 1/9)", "equivalent_wavevectors": 4, "frequency_cm-1": 31, "speed_km_per_s": 3.9, "lifetime_ps": 130, "percent_of_heat": 2.1}], "heat_capacity_weighted_anharmonic_linewidth_percent_of_frequency": 1.3, "cubic_forces_at_classical_thermal_displacements_percent_of_harmonic": 13, "four_phonon_percent_of_heat_carrying_phonons_scattering": 4, "tunnelling_percent_of_conductivity": 2}, "ground_state": {"method": "r²SCAN", "program": "dft", "energy_above_hull_meV_per_atom": 0, "magnetic_order": "none"}, "notes_on_the_results": {"notes": ["The direction of the lowest principal value lies 30° from the normal to a and b.", "The conductivity would be 4% higher without four-phonon scattering, and unchanged in the relaxation-time approximation.", "Our own correction for the longest sound waves, which phono3py's mesh samples poorly, gives 14% of the conductivity.", "The grains' walls are taken to scatter every phonon. The conductivity in grains includes 0.43 W/(m K) of tunnelling, which was calculated again with the walls' scattering added to the modes' widths. The values by axis within one grain include tunnelling.", "By the fitted force constants, the lowest optical mode at Γ is 140 cm⁻¹, with 42% of its kinetic energy on Nb, 35% on Mg and 23% on N (15% on N2); and the lowest mode of the waves that double the cell, at the zone-boundary point q = (1, 0, 0), is 95 cm⁻¹, with 71% of its kinetic energy on Nb, 19% on Mg and 11% on N. A mode can be low because its atoms are heavy, so these shares needn't show which atom is held most loosely.", "A separate calculation of its harmonic spectrum, by frozen waves, found no imaginary mode at its own wavevectors."]}, "run_times": {"this_property": ["Drawing of randomly displaced supercells: 2 s on 4 vCPUs (AMD EPYC).", "r²SCAN single point, 70 runs: from 8 s (60 atoms, 2×2×2 k-mesh) to 17 s (36 atoms, 36 k-points) on 16 vCPUs (AMD EPYC), summing to 12 min.", "r²SCAN single point, 52 runs: from 15 s (36 atoms, 12 k-points) to 24 s (48 atoms, 9 k-points) on 4 vCPUs (AMD EPYC), summing to 17 min.", "r²SCAN DFPT permittivity and Born charges with their ground state (12 atoms, 105 k-points, further k-points of its own for the field's response): 18 s on 4 vCPUs (Intel Xeon 6975P-C).", "phono3py and FourPhonon, phonon Boltzmann transport with three-phonon scattering and randomly sampled four-phonon processes, after a fit of force constants to given forces (12 atoms, 810 three-phonon q-points): 5.8 min on 16 vCPUs (AMD EPYC).", "Together these used 5.9 vCPU-hours."]}}